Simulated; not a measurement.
{"formula": "Na2LiPt2O6", "space_group": "C2/m", "property": "relaxed structure and formation energy", "method": {"name": "r²SCAN", "program": "our DFT code", "known_error": "On oxides and halides in our tests, it missed measured formation enthalpies by 0.07 eV per atom and volumes by 1% on average. Its competing phases and elements may have used any of our builds. Put on one zero, their energies agreed within 0.13 meV per atom in nine of ten, but about one magnetic run in fifty ended in another state."}, "notes": ["A learned potential took the relaxation's first steps, and DFT finished it. No distortion of lower symmetry was looked for, except any that an order of spins or orbitals brings, so the crystal may be unstable against one.", "The values with spin–orbit coupling rest on a further run, with no atom moved and the spins started along c. All the others leave it out. In our tests on six compounds, our DFT code and VASP differed by 0.01 eV per atom on average in the coupling's effect on the formation energy.", "The hull is built from a list of measured and predicted phases of these elements, in the same method. Most of those were relaxed by a learned potential and then loosely by DFT, which in a few left the potential's cell as it was.", "In our tests the cohesive energies of 22 transition metals missed by 0.4 eV per atom on average, and a compound carries its elements' errors in proportion.", "The states at the Fermi level are averaged over about 0.1 eV.", "A label such as O1 counts that element's sites, in the structure's order.", "The formation energy is relative to bcc Na, bcc Li, fcc Pt and O₂ molecules.", "Our list of phases has no other structure of this formula, so none was compared.", "Without a U, r²SCAN can turn an insulating oxide or halide with moments into a metal.", "r²SCAN can give a metal moments that are too large, or that the real one lacks, and can choose the wrong order."], "caution": "Some of these results are doubtful; see the notes after them.", "values": {"formation_energy_eV_per_atom": -1.215, "energy_above_hull_meV_per_atom": 26, "cohesive_energy_eV_per_atom": 4.14, "band_gap_eV": 0.0, "states_at_fermi_level_per_eV_per_atom": 0.53, "unenhanced_sommerfeld_coefficient_mJ_per_K2_per_mol_of_atoms": 1.25, "density_g_per_cm3": 6.96, "volume_Å3_per_atom": 11.7, "magnetic_order": "ferromagnetic", "kind_of_order_is_decided_in_this_method": false, "net_moment_μB_per_formula_unit": 0.96, "formation_energy_with_spin_orbit_eV_per_atom": -1.241, "band_gap_with_spin_orbit_eV": 0.0, "dimensions_of_bonding": 3, "is_polar": false, "nearest_neighbours_Å": {"Pt–O": 2.0, "Li–O": 2.08, "Na–O": 2.35}, "neighbours": {"Na": "6 O (2 at 2.35, 2 at 2.39 and 2 at 2.40 Å) [NaO₆ octahedron, angles 76 to 105°]", "Li": "6 O (2 at 2.08 and 4 at 2.16 Å) [LiO₆ octahedron, angles 79 to 101°]", "Pt": "6 O (2 at 2.00 and 4 at 2.01 Å) [PtO₆ octahedron, angles 81 to 97°]", "O1": "2 Pt at 2.01 Å, 1 Li at 2.08 Å and 2 Na at 2.40 Å", "O2": "2 Pt at 2.00 and 2.01 Å, 1 Li at 2.16 Å and 2 Na at 2.35 and 2.39 Å"}, "shortest_distances_of_other_pairs_Å": {"Na–Na": 2.93, "Li–Pt": 3.01, "Pt–Pt": 3.04, "Na–Li": 3.15, "Na–Pt": 3.22}, "lowest_mixture_of_other_formulas": [{"formula": "Na3LiPt2O6", "space_group": "C2/m", "share_of_atoms": 0.727, "formation_energy_eV_per_atom": -1.399, "structure_is_from": "Alexandria"}, {"formula": "Li3Pt3O8", "space_group": "R-3m", "share_of_atoms": 0.141, "formation_energy_eV_per_atom": -1.174, "structure_is_from": "Alexandria"}, {"formula": "PtO2", "space_group": "Pnnm", "share_of_atoms": 0.091, "formation_energy_eV_per_atom": -0.625, "structure_is_from": "the Materials Project"}, {"formula": "O2", "space_group": "C2/m", "share_of_atoms": 0.04, "formation_energy_eV_per_atom": -0.028, "structure_is_from": "the Materials Project"}], "energy_above_that_mixture_meV_per_atom": 26}, "structure": {"cell": {"a": 5.19, "b": 9.286, "c": 5.573, "beta": 106.67}, "sites": [["Na", "4g", 0, 0.1578, 0], ["Li", "2c", 0, 0, 0.5], ["Pt", "4h", 0, 0.3365, 0.5], ["O", "4i", 0.2862, 0, 0.3037], ["O", "8j", 0.2332, 0.1794, 0.697]], "relaxed_in": "r²SCAN", "before_relaxation": {"source": "a calculated one from the Alexandria database", "space_group": "C2/m", "cell": {"a": 5.266, "b": 9.433, "c": 5.676, "beta": 106.68}, "sites": [["Na", "4g", 0, 0.1584, 0], ["Li", "2c", 0, 0, 0.5], ["Pt", "4h", 0, 0.3366, 0.5], ["O", "4i", 0.2863, 0, 0.3051], ["O", "8j", 0.2331, 0.1799, 0.6961]]}}, "notes_on_the_results": {"notes": ["Through its 6 O, Na shares edges with 3 Na, 2 Li and 4 Pt, and corners with 2 Li and 4 Pt. Through its 6 O, Li shares edges with 4 Na and 6 Pt, and corners with 4 Na. Through its 6 O, Pt shares edges with 4 Na, 3 Li and 3 Pt, and corners with 4 Na.", "The relaxed crystal is itself among the listed phases, one from Alexandria.", "The magnetic order is undecided, since the lowest states are too close to rank with confidence.", "Its Fermi level lies about 0.5 eV below a gap of about 2.0 eV, with 1 hole between them for every 11 atoms.", "Its states at the Fermi level have no value with spin–orbit coupling, since the ground state and the further runs with it and without it don't all have the same net moment, which may or may not be the coupling's doing.", "The moments vanish in a run with spin–orbit coupling, so the magnetic order that is given may exist only without it."]}, "run_times": {"relaxation_and_ground_state": ["The learned potential PET-MAD, first guess at the structure, which DFT may not use (11 atoms): 14 s on 4 vCPUs (AMD EPYC).", "Our DFT code, r²SCAN single point, 6 runs (11 atoms): from 14 s (160 k-points, light settings) to 42 s (160 k-points, spin-polarised, light settings) on 4 vCPUs (Intel Xeon), summing to 2.3 min.", "Our DFT code, r²SCAN single point, 12 runs (spin-polarised): from 5 s (22 atoms, 80 k-points, light settings) to 40 s (22 atoms, 400 k-points) on 16 vCPUs, summing to 3.0 min.", "Our DFT code, r²SCAN relaxation (11 atoms, 288 k-points, spin-polarised, 6 steps): 15 s on 16 vCPUs (AMD EPYC).", "Our DFT code, r²SCAN single point with band energies, 3 runs (11 atoms, 800 k-points, spin-polarised): from 21 s (bands at 540 k-points) to 26 s (bands at 44 k-points) on 16 vCPUs, summing to 70 s.", "Our DFT code, r²SCAN single point with density of states (11 atoms, 180 k-points, 1,440-point k-mesh for the density of states, spin-polarised): 8 s on 16 vCPUs (AMD EPYC).", "Our DFT code, r²SCAN+SOC single point with density of states, 2 runs (11 atoms, 180 k-points, 1,440-point k-mesh for the density of states): 50 to 55 s each on 16 vCPUs (AMD EPYC).", "Our DFT code, r²SCAN+SOC single point with density of states (11 atoms, 180 k-points, 1,440-point k-mesh for the density of states): 3.3 min on 32 vCPUs (Intel Xeon).", "Together these used 3.6 vCPU-hours."]}}